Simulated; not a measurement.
{"material": "amorphous Si₇₀B₂₄Zr₆ oxynitride with 22% N", "family": "silicate glasses and oxynitrides", "design": {"base": "Si", "second": "Zr", "second_percent": 6, "third": "B", "third_percent": 24, "fourth": null, "fourth_percent": 0, "nitrogen": 22}, "nominal_atomic_percent": {"B": 8.91, "N": 13.83, "O": 49.04, "Si": 25.99, "Zr": 2.23}, "method": "One cell of this glass, which learned potentials quenched from the melt and DFT then relaxed. One cell's values scatter about the glass's. Springs kept the hot anions from pairing. So fast a quench leaves more disorder than a real glass has, and the composition may really crystallise or unmix. VASP then calculated the cells in r²SCAN+rVV10 at one k-point, without spin. A cell counts as relaxed if no force is over 0.15 eV/Å. A learned potential proposes how the ions follow a strain or a field, and directions in which it slides are pinned. That can leave one cell's modulus a fifth too high. The moduli are Voigt's averages, an upper bound. Neighbours are counted within 1.32 times the cation's usual distance to its three nearest anions, and their means are over the cations. The mean bond length averages each kind of bond's median. The formation energy is from the elements' crystals and molecules, whose runs had their own cutoff and k-meshes, with no correction. The electrons' responses are plain r²SCAN's. The spectrum is of independent electrons on a finer mesh, with the empty bands raised by HSE06's shift. Tauc's line is fitted where α is 30,000 to 200,000 per cm, and no gap is given where it ends well below the cells' lowest transitions. The index is at 633 nm, from ε∞ in a finite field, with that spectrum's dispersion.", "check_against_measurements": {"summary": "Against measurements on dense films and bulk glasses of oxides and oxynitrides, this method's mean error, and its root-mean-square error in a change, were: density 1% low and 5% (45 cases); Young's modulus 18% low and 21% (29 cases); index 1% high and 3% (34 cases); dielectric constant κ 3% low and 37% (76 cases); Tauc gap 13% low and 23% (31 cases, and 1 with no value). Over amorphous materials of all sorts, they were 1% high and 2% for 50 bond lengths, and 1% high and 13% for 53 coordination numbers. No formation energy or thermal conductivity was compared.", "properties": {"density": {"bar": "met", "least_change_taken_as_resolved": "12%"}, "Young's modulus": {"bar": "missed, with an error in a change of 21% (23% among films), against a bar of 11% and 64% for predicting no change", "least_change_taken_as_resolved": "26%"}, "refractive index": {"bar": "missed, with an error in a change of 4.1% among films, against a bar of 3.5% and 19% for predicting no change", "least_change_taken_as_resolved": "7%"}, "dielectric constant κ": {"bar": "missed, with an error in a change of 37% (45% among films), against a bar of 15% and 90% for predicting no change", "least_change_taken_as_resolved": "57%"}, "Tauc gap": {"bar": "missed, with an error in a change of 23%, against a bar of 9% and 39% for predicting no change", "least_change_taken_as_resolved": "26%"}, "mean bond length": {"bar": "missed, with an error in a change of 2.7% among films, against a bar of 2% and 22% for predicting no change", "least_change_taken_as_resolved": "4%"}, "mean coordination number": {"bar": "missed, with an error in a change of 13% (15% among films), against a bar of 10% and 69% for predicting no change", "least_change_taken_as_resolved": "17%"}}}, "caution": "Some of these results are doubtful; see the notes after them.", "atoms_in_the_cell": {"B": 10, "N": 14, "O": 50, "Si": 26, "Zr": 2}, "density_g_per_cm3": 2.352, "youngs_modulus_gpa": 60.683, "mean_coordination": 3.711, "mean_bond_length_angstrom": 1.62, "formation_energy_ev_per_atom": -2.409, "static_dielectric_constant": 4.916, "refractive_index": 1.592, "tauc_gap_ev": 4.972, "bulk_modulus_gpa": 55.557, "shear_modulus_gpa": 23.022, "electronic_dielectric_constant": 2.49, "hse06_gap_between_levels_at_gamma_ev": 4.515, "failures": [], "structure_from_the_learned_potential": {"cubic_cell_side_angstrom": 11.258, "positions_angstrom": {"B": [[6.679, 9.774, 7.146], [3.549, 5.167, 1.811], [3.375, 8.047, 9.869], [5.084, 10.893, 4.075], [10.046, 7.026, 8.228], [0.848, 1.256, 10.422], [0.846, 5.828, 8.322], [3.752, 8.677, 4.713], [4.372, 9.525, 0.54], [10.15, 10.949, 5.468]], "N": [[2.068, 5.491, 8.178], [4.229, 9.09, 10.36], [0.086, 4.254, 2.924], [6.663, 1.962, 9.462], [4.401, 0.58, 3.208], [0.08, 2.62, 5.299], [10.792, 0.942, 10.925], [4.834, 9.555, 4.432], [10.779, 5.882, 8.629], [6.968, 11.22, 7.062], [6.507, 0.085, 4.053], [3.127, 4.396, 0.623], [11.129, 1.533, 2.609], [3.579, 10.648, 8.081]], "O": [[0.97, 6.693, 3.751], [0.267, 2.951, 8.052], [6.553, 3.637, 11.143], [4.809, 5.558, 9.826], [10.603, 10.194, 2.227], [10.301, 6.098, 1.762], [1.65, 1.087, 6.961], [1.364, 9.859, 7.589], [7.539, 8.826, 6.67], [11.247, 10.83, 4.684], [8.916, 3.624, 9.624], [2.874, 7.036, 10.636], [9.659, 6.189, 4.292], [10.739, 9.949, 9.271], [3.451, 7.656, 3.855], [2.44, 3.413, 6.525], [7.42, 2.189, 5.536], [8.672, 0.238, 9.189], [6.524, 2.687, 3.14], [5.989, 1.235, 1.092], [8.006, 9.592, 2.359], [6.143, 6.874, 7.945], [7.399, 4.686, 4.422], [5.61, 9.274, 7.832], [2.722, 5.841, 5.577], [8.952, 0.109, 4.991], [8.834, 0.76, 1.462], [3.075, 5.146, 3.072], [3.519, 10.539, 0.912], [7.161, 7.209, 3.821], [3.093, 8.02, 8.5], [4.201, 2.244, 10.676], [10.207, 10.544, 6.778], [6.793, 4.502, 8.53], [3.045, 8.738, 5.905], [6.072, 10.885, 9.66], [0.359, 4.838, 11.195], [8.72, 7.238, 8.504], [2.764, 1.763, 1.533], [10.751, 7.994, 7.495], [8.046, 6.345, 6.201], [1.456, 2.47, 10.724], [4.391, 6.157, 1.314], [1.541, 0.413, 9.604], [9.156, 2.907, 3.664], [9.922, 3.248, 0.852], [9.18, 9.942, 0.023], [5.287, 9.006, 1.385], [1.837, 10.905, 2.878], [4.518, 4.897, 7.249]], "Si": [[10.826, 4.587, 1.305], [4.853, 10.032, 9.07], [10.888, 5.877, 3.302], [7.57, 7.321, 7.352], [2.934, 4.893, 6.874], [10.826, 2.835, 3.782], [9.817, 10.921, 10.171], [3.108, 0.296, 2.131], [7.462, 0.562, 5.48], [10.972, 9.551, 7.745], [1.015, 2.593, 6.612], [3.818, 5.777, 11.058], [2.081, 0.152, 8.131], [2.524, 6.313, 4.071], [2.895, 2.756, 0.267], [5.513, 5.452, 8.372], [9.127, 10.39, 1.58], [5.944, 1.247, 2.749], [0.261, 11.209, 3.123], [7.679, 3.13, 4.213], [8.07, 6.13, 4.611], [5.808, 2.157, 10.991], [7.33, 3.515, 9.67], [10.171, 1.671, 1.193], [7.134, 0.517, 8.753], [2.925, 9.183, 7.411]], "Zr": [[10.822, 3.939, 9.586], [6.359, 8.83, 3.059]]}}, "structure_relaxed_by_dft": {"cubic_cell_side_angstrom": 11.25, "positions_angstrom": {"B": [[6.671, 9.768, 7.134], [3.549, 5.165, 1.837], [3.388, 8.031, 9.882], [5.074, 10.887, 4.074], [10.012, 7.011, 8.245], [0.843, 1.271, 10.404], [0.83, 5.833, 8.325], [3.755, 8.666, 4.726], [4.372, 9.535, 0.535], [10.155, 10.937, 5.44]], "N": [[2.045, 5.441, 8.224], [4.243, 9.075, 10.359], [0.077, 4.265, 2.934], [6.661, 1.977, 9.444], [4.404, 0.575, 3.186], [0.069, 2.571, 5.29], [10.774, 0.968, 10.899], [4.816, 9.561, 4.453], [10.751, 5.867, 8.629], [6.955, 11.215, 7.04], [6.508, 0.06, 4.036], [3.136, 4.398, 0.636], [11.132, 1.54, 2.588], [3.573, 10.626, 8.087]], "O": [[0.972, 6.703, 3.769], [0.262, 2.91, 8.045], [6.564, 3.639, 11.14], [4.819, 5.57, 9.839], [10.6, 10.199, 2.189], [10.306, 6.122, 1.767], [1.631, 1.047, 6.949], [1.363, 9.824, 7.59], [7.53, 8.812, 6.663], [0.002, 10.821, 4.651], [8.93, 3.62, 9.619], [2.878, 7.036, 10.667], [9.657, 6.198, 4.302], [10.733, 9.97, 9.246], [3.465, 7.632, 3.873], [2.428, 3.382, 6.537], [7.428, 2.184, 5.513], [8.667, 0.264, 9.155], [6.529, 2.671, 3.117], [5.984, 1.226, 1.069], [8.01, 9.578, 2.341], [6.113, 6.873, 7.919], [7.402, 4.683, 4.403], [5.605, 9.273, 7.831], [2.689, 5.819, 5.605], [8.953, 0.1, 4.968], [8.82, 0.775, 1.451], [3.064, 5.137, 3.093], [3.524, 10.567, 0.874], [7.16, 7.224, 3.858], [3.104, 7.991, 8.507], [4.2, 2.256, 10.654], [10.217, 10.523, 6.747], [6.795, 4.521, 8.533], [3.039, 8.713, 5.915], [6.081, 10.883, 9.655], [0.372, 4.848, 11.198], [8.689, 7.242, 8.523], [2.765, 1.779, 1.529], [10.715, 7.979, 7.499], [8.048, 6.319, 6.22], [1.462, 2.488, 10.7], [4.41, 6.151, 1.343], [1.544, 0.425, 9.596], [9.155, 2.903, 3.638], [9.908, 3.271, 0.858], [9.16, 9.956, 11.247], [5.271, 9.032, 1.41], [1.845, 10.89, 2.846], [4.49, 4.876, 7.273]], "Si": [[10.821, 4.605, 1.313], [4.857, 10.026, 9.075], [10.884, 5.891, 3.311], [7.555, 7.311, 7.355], [2.903, 4.869, 6.903], [10.824, 2.83, 3.772], [9.805, 10.937, 10.142], [3.117, 0.307, 2.112], [7.465, 0.555, 5.456], [10.961, 9.532, 7.73], [1.008, 2.555, 6.605], [3.829, 5.778, 11.075], [2.076, 0.13, 8.13], [2.524, 6.304, 4.096], [2.896, 2.766, 0.262], [5.5, 5.452, 8.373], [9.113, 10.392, 1.558], [5.944, 1.23, 2.73], [0.273, 11.204, 3.09], [7.679, 3.127, 4.19], [8.067, 6.127, 4.626], [5.81, 2.163, 10.971], [7.342, 3.525, 9.663], [10.158, 1.689, 1.184], [7.123, 0.532, 8.728], [2.93, 9.152, 7.42]], "Zr": [[10.846, 3.923, 9.587], [6.36, 8.844, 3.071]]}}, "notes_on_the_results": {"known_limit": "Over the 6 cells of amorphous Si₇₀B₂₄Zr₆ oxynitride with 22% N, 8 of the 53 B atoms have only two neighbours. The learned potential's fast quench often leaves such atoms, so boron's coordination here, and the properties that depend on it, needn't be a real glass's."}, "run_times": ["melt and quench on the learned potential PET-MAD-S 1.6 (with VASP's single points, to correct its pressure), 6 runs (97 to 102 atoms): 2,485 to 4,484 s each on 4 vCPUs (Intel Xeon).", "r²SCAN+rVV10 relaxation in VASP, 6 runs (97 to 102 atoms): 206 to 489 s each on 16 vCPUs (AMD EPYC, Intel Xeon).", "r²SCAN response to a field in VASP, 4 runs (97 to 102 atoms): 696 to 1,296 s each on 16 vCPUs (AMD EPYC, Intel Xeon).", "r²SCAN response to a field in VASP (again, by damped steps, as the Born charges had missed their sum rule), 2 runs (97 atoms): 1,379 to 2,317 s each on 16 vCPUs (AMD EPYC).", "r²SCAN+rVV10 force constants in VASP, 4 runs (97 to 102 atoms): 400 to 451 s each on 16 vCPUs (AMD EPYC, Intel Xeon).", "r²SCAN+rVV10 elastic constants in VASP, 6 runs (97 to 102 atoms): 504 to 1,819 s each on 16 vCPUs (AMD EPYC, Intel Xeon).", "HSE06 levels in VASP, 4 runs (97 to 102 atoms): 101 to 230 s each on 16 vCPUs (AMD EPYC).", "r²SCAN optical spectrum in VASP, 4 runs (97 to 102 atoms): 322 to 782 s each on 16 vCPUs (AMD EPYC, Intel Xeon)."]}